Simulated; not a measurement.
{"formula": "LaNi2SnSb", "space_group": "P4/nmm", "property": "relaxed structure and formation energy", "method": {"name": "r²SCAN", "program": "dft", "known_error": "On compounds other than oxides and halides in our tests, it missed measured formation enthalpies by 0.06 eV per atom and volumes by 1.6% on average. Its competing phases and elements may have used any of our builds. Put on one zero, their energies agreed within 0.13 meV per atom in nine of ten, but about one magnetic run in fifty ended in another state."}, "notes": ["A learned potential took the relaxation's first steps, and DFT finished it. No distortion of lower symmetry was looked for, except any that an order of spins or orbitals brings, so the crystal may be unstable against one.", "The values with spin–orbit coupling rest on a further run, with no atom moved. All the others leave it out.", "The hull is built from a list of measured and predicted phases of these elements, in the same method. Most of those were relaxed by a learned potential and then loosely by DFT, which in a few left the potential's cell as it was.", "In our tests the cohesive energies of 22 transition metals missed by 0.4 eV per atom on average, and a compound carries its elements' errors in proportion.", "The states at the Fermi level are averaged over about 0.1 eV.", "A label such as Ni1 counts that element's sites, in the structure's order.", "Our list of phases has no other structure of this formula, so none was compared.", "r²SCAN puts grey tin, the reference for Sn, about 0.1 eV per atom too far below white tin, the metal (against the real difference in Mehl et al., arXiv:2010.07168). So a metal's formation energy can be about 0.1 eV too high for each Sn atom, as our fit to measured intermetallics also finds, with a wide scatter. That changes its energy above the hull only where elemental Sn is a competing phase."], "values": {"formation_energy_eV_per_atom": -0.713, "energy_above_hull_meV_per_atom": 8, "cohesive_energy_eV_per_atom": 4.52, "band_gap_eV": 0.0, "states_at_fermi_level_per_eV_per_atom": 0.46, "unenhanced_sommerfeld_coefficient_mJ_per_K2_per_mol_of_atoms": 1.1, "density_g_per_cm3": 8.21, "volume_Å3_per_atom": 20.08, "magnetic_order": "none", "formation_energy_with_spin_orbit_eV_per_atom": -0.712, "band_gap_with_spin_orbit_eV": 0.0, "states_at_fermi_level_with_spin_orbit_per_eV_per_atom": 0.47, "dimensions_of_bonding": 3, "is_polar": false, "nearest_neighbours_Å": {"Ni–Sb": 2.52, "Ni–Sn": 2.58, "La–Ni": 3.31}, "neighbours": {"La": "8 Ni (4 at 3.31 and 4 at 3.40 Å), 4 Sb at 3.34 Å and 4 Sn at 3.47 Å [1 more Sb at 3.76 Å]", "Ni1": "4 Sb at 2.56 Å, 4 Ni at 3.13 Å and 4 La at 3.31 Å", "Ni2": "1 Sb at 2.52 Å, 4 Sn at 2.58 Å and 4 La at 3.40 Å", "Sn": "4 Ni at 2.58 Å, 4 Sn at 3.13 Å and 4 La at 3.47 Å [distorted cuboctahedron]", "Sb": "5 Ni (1 at 2.52 and 4 at 2.56 Å) and 4 La at 3.34 Å [1 more La at 3.76 Å]"}, "lowest_mixture_of_other_formulas": [{"formula": "Ni3Sn2", "space_group": "Pnma", "share_of_atoms": 0.5, "formation_energy_eV_per_atom": -0.215, "structure_is_from": "the Materials Project"}, {"formula": "LaSb", "space_group": "Fm-3m", "share_of_atoms": 0.4, "formation_energy_eV_per_atom": -1.534, "structure_is_from": "the Materials Project"}, {"formula": "Ni", "share_of_atoms": 0.1}], "energy_above_that_mixture_meV_per_atom": 8}, "structure": {"origin_choice": 2, "cell": {"a": 4.42, "c": 10.278}, "sites": [["La", "2c", 0.25, 0.25, 0.2397], ["Ni", "2a", 0.75, 0.25, 0], ["Ni", "2c", 0.25, 0.25, 0.6293], ["Sn", "2b", 0.75, 0.25, 0.5], ["Sb", "2c", 0.25, 0.25, 0.8742]], "relaxed_in": "r²SCAN", "before_relaxation": {"source": "a calculated one from the Open Quantum Materials Database", "space_group": "P4/nmm", "origin_choice": 2, "cell": {"a": 4.442, "c": 10.304}, "sites": [["La", "2c", 0.25, 0.25, 0.2391], ["Ni", "2a", 0.75, 0.25, 0], ["Ni", "2c", 0.25, 0.25, 0.6297], ["Sn", "2b", 0.75, 0.25, 0.5], ["Sb", "2c", 0.25, 0.25, 0.8734]]}}, "notes_on_the_results": {"notes": ["The formation energy is relative to double hcp La, ferromagnetic fcc Ni, grey Sn and rhombohedral Sb.", "The relaxed crystal is itself among the listed phases, one from OQMD.", "No lower state came from starting with parallel or opposed spins."]}, "run_times": {"relaxation_and_ground_state": ["The learned potential PET-OMat, first guess at the structure, which DFT may not use (10 atoms): 10 s on 4 vCPUs (AMD EPYC).", "r²SCAN single point, 10 runs (10 atoms): from 10 s (192 k-points, light settings) to 33 s (192 k-points, spin-polarised, light settings) on 4 vCPUs (AMD EPYC), summing to 2.7 min.", "r²SCAN single point, 3 runs (20 atoms, spin-polarised, light settings): from 12 s (98 k-points) to 23 s (128 k-points) on 16 vCPUs (AMD EPYC), summing to 53 s.", "r²SCAN relaxation, 2 runs (10 atoms): 10 s (196 k-points, 5 steps) and 13 s (432 k-points, 4 steps) on 16 vCPUs (AMD EPYC).", "r²SCAN single point with band energies (10 atoms, 256 k-points, bands at 115 k-points): 11 s on 16 vCPUs (AMD EPYC).", "r²SCAN single point with density of states (10 atoms, 147 k-points, 1,176-point k-mesh for the density of states): 12 s on 16 vCPUs (AMD EPYC).", "r²SCAN+SOC single point with density of states (10 atoms, 147 k-points, 1,176-point k-mesh for the density of states): 30 s on 16 vCPUs (AMD EPYC).", "Together these used 46 vCPU-minutes."]}}